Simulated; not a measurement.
{"formula": "Cd4TeSe2S", "space_group": "I-42m", "property": "dielectric response", "method": {"name": "r²SCAN perturbation theory for the field, and r²SCAN+rVV10 finite displacements for the vibrations, at 0 K", "program": "dft", "known_error": "In our tests against measurements, in r²SCAN, electronic permittivities of main-group and closed-shell compounds were typically 4% too high (65 crystals), and static ones under 20 were 4% off (85, mostly measured at room temperature)."}, "notes": ["In our tests on crystals that have gaps under 1.5 eV and no Pb or Bi, the electronic permittivity was up to 40% off.", "The indices and the reflectance, at normal incidence, hold well below the gap and above the vibrations, and the polarisability is by Clausius and Mossotti's relation. A single permittivity is a mean over directions, and the single index and the reflectance follow from the mean electronic permittivity. The principal indices are listed lowest first, and the birefringence is their spread.", "Tensors have x along a and y in the plane of a and b, and a Born tensor is that of the atom at its site's listed position, with a row for each direction of the field.", "The listed frequencies are harmonic, at Γ and transverse, with each degenerate set given once. Stability away from Γ wasn't calculated.", "The static permittivity is for a cell that keeps its shape, so it leaves out any part from a piezoelectric strain.", "The values leave out spin–orbit coupling.", "The remaining notes are on the crystal's structure and ground state.", "Without spin–orbit coupling, a narrow gap in r²SCAN+rVV10 of a compound of Sb, Te, Hg or Tl can be too wide as well as too narrow.", "With spin–orbit coupling a gap in r²SCAN+rVV10 is usually too narrow, so it needn't be nearer the real one than the gap without."], "caution": "Some of these results are doubtful; see the notes after them.", "values": {"static_permittivity": 10.0, "electronic_permittivity": 6.57, "ionic_permittivity": 3.43, "refractive_index": 2.56, "principal_refractive_indices": [2.56, 2.56, 2.572], "birefringence": 0.012, "reflectance_below_the_gap": 0.193, "electronic_polarisability_Å3_per_formula_unit": 35.9, "static_permittivity_tensor": [[10.0, 0, 0], [0, 10.0, 0], [0, 0, 10.0]], "electronic_permittivity_tensor": [[6.55, 0, 0], [0, 6.55, 0], [0, 0, 6.61]], "born_charges_e": [{"site": "Cd", "mean": 2.24, "tensor": [[2.25, -0.04, 0], [-0.04, 2.25, 0], [0.04, 0.04, 2.22]]}, {"site": "Te", "mean": -1.89, "tensor": [[-1.91, 0, 0], [0, -1.91, 0], [0, 0, -1.85]]}, {"site": "Se", "mean": -2.27, "tensor": [[-2.29, 0.11, 0], [-0.11, -2.29, 0], [0, 0, -2.22]]}, {"site": "S", "mean": -2.53, "tensor": [[-2.49, 0, 0], [0, -2.49, 0], [0, 0, -2.61]]}], "infrared_active_frequencies_cm-1": [39, 52, 61, 147, 147, 170, 173, 179, 262, 269], "permittivity_that_each_adds": [0.0, 0.02, 0.01, 0.45, 0.86, 0.46, 1.02, 0.02, 0.38, 0.21], "other_optical_frequencies_cm-1": [58, 127, 128, 143, 183], "highest_polar_longitudinal_frequency_cm-1": 285}, "structure": {"cell": {"a": 6.148, "c": 12.239}, "sites": [["Cd", "8i", 0.2318, 0.2318, 0.3734], ["Te", "2a", 0, 0, 0], ["Se", "4d", 0, 0.5, 0.25], ["S", "2b", 0, 0, 0.5]], "relaxed_in": "r²SCAN+rVV10", "starting_structure": "a calculated one from the Alexandria database"}, "ground_state": {"method": "r²SCAN+rVV10", "program": "dft", "energy_above_hull_meV_per_atom": 11, "magnetic_order": "none"}, "notes_on_the_results": {"notes": ["The least direct gap is only 1.08 eV in r²SCAN, whose gaps are usually too narrow, so the electronic permittivity and the figures that follow from it may be too large. In our tests r²SCAN's ε∞ was 7% above measurement in GaAs, but 29% in Cu₂O, whose band edge has d states.", "Of the 3.43 that the ions add to the mean permittivity, 1.02 comes from the vibration at 173 cm⁻¹ (kinetic energy 68% Se and 28% Cd), 0.86 from that at 147 cm⁻¹ (59% Te and 34% Cd) and 0.46 from that at 170 cm⁻¹ (77% Se and 19% Cd). The lowest vibration that adds 0.1 or more is at 147 cm⁻¹ (56% Te and 43% Cd), and adds 0.45. The polar vibrations' mean frequency, weighted by what each adds and taken over inverse squares, is 169 cm⁻¹. That leaves out those under 147 cm⁻¹, which together add only 0.03.", "The lowest optical vibration's kinetic energy is 70% Cd, 17% Te and 13% Se, and the highest one's 90% S."]}, "run_times": {"this_property": ["r²SCAN+rVV10 finite-difference Γ-point phonons with their ground state (8 atoms, 5×5×5 k-mesh): 73 s on 16 vCPUs (AMD EPYC).", "r²SCAN DFPT permittivity and Born charges with their ground state (8 atoms, 5×5×5 k-mesh, 7×7×7 k-mesh for the density and further k-points of its own for the field's response): 88 s on 16 vCPUs (AMD EPYC).", "Together these used 43 vCPU-minutes."]}}